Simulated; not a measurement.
{"formula": "InGaN2", "space_group": "Pmc2_1", "property": "point defect", "of": {"defect": "interstitial Ga"}, "method": {"name": "r²SCAN supercell at one k-point, searched from several starting structures in PBEsol, relaxed in VASP, given its energies by single points in our DFT code, corrected for its size, and set against HSE06's band edges", "program": "VASP 6.6.1 for the supercells' structures, with our DFT code for their energies, our DFT code for the band edges and the permittivity, and pydefect 0.10.1 for the correction", "known_error": "This sort of defect wasn't checked systematically, but donors' levels deeper than 0.1 eV were 0.4 eV from measured ones on average, and anion vacancies' 0.6 eV; formation energies were 0.5 eV off for Schottky and Frenkel pairs, nearly all in halides, and a like calculation of neutral oxygen vacancies was 0.8 eV off. All those tests but the oxygen vacancies' had VASP's energies for the supercells, and not our DFT code's. The cells weren't relaxed again in our DFT code, which would usually change the energies only slightly."}, "notes": ["Charges from +3 to +1 were calculated, in a supercell of 64 atoms whose images lie 10.4 Å apart. There, at one mean-value k-point, away from Γ, VASP relaxed six defect structures with PBEsol, and then, with r²SCAN, the best at each charge that the defect held. A relaxation stops, often at its first step in the second functional, once it is predicted to gain under 4 meV more in the first or 8 meV in the second, and that gain is counted. One that runs out of steps may have up to 50 meV left. The size correction (after Kumagai and Oba) uses a static permittivity of 11.2 to 12.4 by axis."], "caution": "Some of these results are doubtful; see the notes after them.", "values": {"host_band_gap_eV": 1.59, "stable_charges": [3, 2, 1, 0], "further_charges_may_be_stable": true, "transition_levels": [{"charges": "+3/+2", "above_valence_band_eV": 1.49, "below_conduction_band_eV": 0.1, "kind": "shallow donor"}, {"charges": "+2/+1", "above_valence_band_eV": 1.54, "below_conduction_band_eV": 0.05, "kind": "shallow donor"}, {"charges": "+1/0", "above_valence_band_eV": 1.57, "below_conduction_band_eV": 0.01, "kind": "shallow donor"}], "formation_energy_with_fermi_level_at_valence_band_top_eV": {"+3": 1.1, "+2": 2.58, "+1": 4.12, "0": 5.7}, "formation_energy_with_fermi_level_in_mid_gap_eV": 3.48, "growth_for_these_energies": {"chemical_potentials_from_elements_at_0_K_eV": {"Ga": -1.11}, "in_equilibrium_with": ["the phases into which the crystal would decompose, in its place", "elemental In", "solid GaN from the Materials Project"]}}, "structure": {"cell": {"a": 3.344, "b": 5.855, "c": 5.452}, "sites": [["In", "2a", 0, 0.1736, 0], ["Ga", "2b", 0.5, 0.3394, 0.499], ["N", "2a", 0, 0.1838, 0.6014], ["N", "2b", 0.5, 0.3573, 0.1423]], "relaxed_in": "r²SCAN", "starting_structure": "an ordered model of a disordered alloy, made by putting other elements into a structure from the Materials Project or the Crystallography Open Database and relaxing it with the learned potential PET-OMat"}, "ground_state": {"method": "r²SCAN", "program": "our DFT code", "energy_above_hull_meV_per_atom": 33, "magnetic_order": "none"}, "notes_on_the_results": {"notes": ["Aligned by the mean electrostatic potential, HSE06's valence-band top lies 0.52 eV below r²SCAN's, and its conduction-band bottom 0.21 eV above r²SCAN's, whose gap is 0.86 eV with the supercell's settings. Unless it is said below, a deep level stays put while those edges move, so its depth changes by that edge's shift.", "The formation energies and levels are from single points in our DFT code with r²SCAN, at the same k-point, on the structures that VASP relaxed: the perfect cell's and the defect's at charges of +3, +2 and +1. The elements' energies are our DFT code's too, as the chemical potentials are. The structures, the spins, the orbitals that decide which states count and the band masses are VASP's. So are r²SCAN's own gap and band edges above.", "The level (+3/+2) is shallow: no deeper state of its electron was found by a search that began in PBEsol, and a hydrogen-like model with a calculated band mass of 0.12 free-electron masses binds it by roughly 0.1 eV. The level (+2/+1) is shallow: no deeper state of its electron was found by a search that began in PBEsol, and a hydrogen-like model with a calculated band mass of 0.12 free-electron masses binds it by roughly 0.047 eV. The level (+1/0) is shallow: no supercell had that charge, and a hydrogen-like model with a calculated band mass of 0.12 free-electron masses binds it by roughly 0.012 eV.", "At a charge of +3, it has 4 N at 1.97 to 2.28 Å.", "At a charge of +1 it or the atoms near it can rearrange, but the best such structure that was found misses being stable by 0.45 eV where it comes nearest: it has 3 N at 2.10 Å, 1 Ga at 2.50 Å and 2 In at 2.54 Å.", "By these energies the crystal can't form from N₂ at 1000 K and 1 bar (−1.03 eV for N), so, of the growths that its competing phases allow, the one that needs the least of that gas is taken, whether or not it is the best. These energies put the crystal 33 meV per atom above its competing phases of other formulas, so it is taken as level with them, which narrows the chemical potentials' range or fixes them. From its element at 0 K, whatever else that would form, it costs 1.11 eV less.", "No run was made at a charge of 0, so a deeper state there isn't ruled out. No run was made at a negative charge, since the search stops where PBEsol shows no level of the defect's own for more electrons, so such a state isn't ruled out.", "The size correction reaches 2.0 eV, so the energy at a charge of +3 is less sure. Only its likeliest places were calculated, so a lower one may have been missed. Only the nearest neighbours are listed, so longer bonds may be left out.", "The remaining notes are on the crystal's structure and ground state.", "At its size, the gap in r²SCAN is typically 20 to 40% too narrow, by our tests, and can be under half the real one."]}, "run_times": {"this_property": ["Our DFT code, r²SCAN single point, 5 runs: from 5 s (8 atoms, 90 k-points) to 57 s (65 atoms, 1 k-point, spin-polarised, charged cell) on 4 vCPUs, summing to 1.8 min.", "Our DFT code, HSE06 single point (8 atoms, 160 k-points): 19 s on 16 vCPUs (AMD EPYC).", "Our DFT code, r²SCAN single point with band energies (8 atoms, 250 k-points, bands at 4 k-points): 8 s on 4 vCPUs (AMD EPYC).", "Our DFT code, r²SCAN DFPT Γ-point phonons, permittivity and Born charges with their ground state (8 atoms, 224 k-points, further k-points of its own for the field's response): 33 s on 16 vCPUs (AMD EPYC).", "pydefect, finite-size charge corrections, 9 runs: 2 to 3 s each on 4 vCPUs, summing to 24 s.", "Its runs, timed or not, include those on the perfect crystal, and any on an element, but not those behind its hull of competing phases."]}}